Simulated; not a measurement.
{"formula": "Ra2GdNpO6", "space_group": "Fm-3m", "property": "band gap", "method": {"name": "HSE06, without phonons or spin–orbit coupling", "program": "dft", "known_error": "We have no test on such magnets, and in our tests on four magnetic dioxides of actinides HSE06 missed the measured gap by 0.3 eV on average."}, "notes": ["Whether the gap is direct is judged in the zone of the magnetic cell, which is twice as large as the crystal's primitive cell and folds its bands.", "HSE06 with spin–orbit coupling isn't set up here for magnets.", "Spin–orbit coupling, which is left out, splits a partly filled f shell, and may change this gap markedly.", "The remaining notes are on the crystal's structure and ground state.", "Nearly all the compounds of Ra from which the hull is built are copies of like elements' compounds, so a missing competing phase is likelier than usual.", "A partly filled 5f shell has several states in r²SCAN, and a calculation can end in one that is up to 0.1 eV per atom above the lowest, with another gap and another ranking of the magnetic orders.", "The ground state's moments on neptunium are the spins alone, without the orbital moments that spin–orbit coupling brings. The real moments on neptunium, and their order, may be quite different, or they may vanish.", "r²SCAN puts the filled 5f levels of neptunium too high and the empty ones too low, so the real gap may be much wider than r²SCAN's, as it was by 1.5 to 2 eV in our tests of three dioxides.", "r²SCAN can choose the wrong magnetic order, or give one to a crystal that really has none."], "caution": "The crystal's structure or ground state is in some doubt; see the notes after the results.", "values": {"band_gap_eV": 3.07, "gap_type": "direct", "least_direct_gap_eV": 3.07, "band_gap_with_spin_orbit_eV": null}, "structure": {"cell": {"a": 8.847}, "sites": [["Ra", "8c", 0.25, 0.25, 0.25], ["Gd", "4a", 0, 0, 0], ["Np", "4b", 0.5, 0.5, 0.5], ["O", "24e", 0.2578, 0, 0]], "relaxed_in": "r²SCAN", "starting_structure": "a guess, made by putting other elements into another crystal's structure, with its cell estimated from like compounds, by learned potentials and a fit to DFT's volumes"}, "ground_state": {"method": "r²SCAN", "program": "dft", "energy_above_hull_meV_per_atom": 0, "band_gap_eV": 1.08, "magnetic_order": "antiferromagnetic"}, "notes_on_the_results": {"notes": ["The remaining notes are on the crystal's structure and ground state.", "In its magnetic order, a distortion strains the crystal by up to 0.3% and shifts atoms by up to 0.01 Å, which is averaged out in the structure that is given."]}, "run_times": {"this_property": ["HSE06 single point with band energies, 2 runs (20 atoms, 16 k-points, bands at 3 k-points, spin-polarised): 7.1 to 9.1 min each on 32 vCPUs (AMD EPYC).", "PBEsol+U single point, 2 runs (20 atoms, 16 k-points, spin-polarised): 21 to 51 s each on 4 vCPUs (Intel Xeon).", "PBEsol+U search for the lowest filling of the orbitals (20 atoms, 16 k-points, spin-polarised, light settings): 6.0 min on 4 vCPUs (Intel Xeon).", "Together these used 9.1 vCPU-hours."]}}